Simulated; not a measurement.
{"formula": "HfZr4Rh", "space_group": "C2/m", "property": "plasma frequency and Fermi velocity", "method": {"name": "r²SCAN", "program": "The DFT code and BoltzTraP2 26.3.1", "known_error": "In our tests on 28 metals, its plasma frequencies missed the measured ones by 13% in the median and were mostly too high, most of all in the magnets Fe and FeSn, at 1.7 and 2.6 times the measured."}, "notes": ["BoltzTraP2 interpolated the bands from 1214 irreducible k-points. The sums over the Fermi surface are at 300 K, without spin–orbit coupling. The plasma frequency is Drude's, unscreened. All electrons are taken to have one mean free path λ, which isn't calculated. Correlations that make electrons heavier are left out."], "values": {"plasma_frequency_eV": 3.02, "rms_fermi_velocity_1e5_m_per_s": 3.03, "resistivity_times_mean_free_path_1e-16_ohm_m2": 18.0, "lowest_plasma_frequency_eV": 2.34, "highest_plasma_frequency_eV": 3.58, "resistivity_times_mean_free_path_along_best_axis_1e-16_ohm_m2": 13.2, "resistivity_times_mean_free_path_along_worst_axis_1e-16_ohm_m2": 29.4}, "structure": {"cell": {"a": 10.332, "b": 4.912, "c": 5.962, "beta": 123.72}, "sites": [["Hf", "2a", 0, 0, 0], ["Zr", "4i", 0.2984, 0, 0.6613], ["Zr", "4i", 0.3489, 0, 0.1874], ["Rh", "2c", 0, 0, 0.5]], "relaxed_in": "r²SCAN", "starting_structure": "a calculated one from the Alexandria database"}, "ground_state": {"method": "r²SCAN", "program": "dft", "energy_above_hull_meV_per_atom": 68, "magnetic_order": "none"}, "notes_on_the_results": {"notes": ["The plasma frequency is 3.58 eV along b, 3.00 at 13° from c and 2.34 at 13° from the normal to the bc plane, with a root mean square of 3.02. On their own k-mesh, these sums have 0.80 states per eV and atom at the Fermi level.", "The resistivity times λ is 13.2 × 10⁻¹⁶ Ω m² along b, 17.5 at 11° from c and 29.4 at 11° from the normal to the bc plane, with a harmonic mean of 18.0."]}, "run_times": {"this_property": ["r²SCAN single point with band energies (6 atoms, 384 k-points, bands at 164 k-points): 22 s on 4 vCPUs (AMD EPYC).", "r²SCAN single point with band energies, 4 runs (6 atoms, 384 k-points): from 14 s (bands at 466 k-points) to 21 s (bands at 1,214 k-points) on 16 vCPUs (AMD EPYC), summing to 63 s.", "BoltzTraP2, band interpolation and Boltzmann transport, 3 runs (6 atoms, 7 bands): from 4 s (164 irreducible k-points) to 8 s (1,214 irreducible k-points) on 4 vCPUs (Intel Xeon), summing to 16 s.", "Together these used 19 vCPU-minutes."]}}